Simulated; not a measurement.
{"material": "amorphous Al₂O₃", "defect": "interstitial H", "method": "These results are calculated by density functional theory, in the hybrid HSE06 unless a key names another functional. The film is modelled by 6 periodic cells, with no surface, which were chosen from 8 for a low energy and a wide gap. First the learned potential PET-MAD-S 1.6 quenched them from the melt at about 60 K/ps, with springs to keep hot anions from pairing. r²SCAN then aged each by keeping whichever of over 100 local disturbances lowered it, and r²SCAN+rVV10 relaxed it to zero stress. Plain r²SCAN then relaxed its atoms once more. Each site is a random hollow of a cell. The film only relaxes about the defect, and isn't melted or annealed with it, so an impurity that was there during growth may be bonded otherwise. The search can move the defect by a bond or more, and to another place at each charge. Our plane-wave PAW DFT code relaxed each charge at fixed volume and spin, first in r²SCAN (500 eV) from distorted starts and from the neighbouring charges' structures, and then in HSE06 (450 eV) from the best of those, at the k-point (¼, ¼, ¼), with Γ too for the band edges. Spin–orbit coupling and zero-point motion are left out. Charged cells have Kumagai and Oba's correction, and vertical levels that of Gake et al., both in our own code, with the film's dielectric constants from perturbation theory in r²SCAN, at Γ in one to three of its cells.", "known_error": "In our tests, mostly on vacancies, H and main-group guests in oxides and nitrides, a site's thermodynamic level in HSE06 moved by 0.05 eV in VASP at the same structures (root mean square), by 0.2 in a cell four times as large, and by 0.2 with 60% more starts, which moved a mean of six sites by 0.1. Most hardly moved, and a few by 1 eV or more. Those starts moved HSE06's vertical levels by 0.4 eV, and formation energies in both HSE06 and r²SCAN by 0.2, apart from two sites in Si₃N₄. Where we compared them, HSE06's gaps of such cells lay from about 1.5 eV under measured ones (SiO₂ and AlN) to about 1 over (Nb₂O₅), so whether a level near an edge is in a real film's gap isn't settled.", "check_against_measurements": "In HSE06, eleven vertical levels in amorphous oxides were 0.9 eV from measured absorption, photoemission and detrapping energies (root mean square), which misses our bar of 0.6, though an absorption also has the attraction that these leave out. The error in a change was 1.2 eV, against 2.1 for predicting none. HSE06's thermodynamic levels in two silicate glasses failed against redox potentials in melts: under 80% of pairs were in order, and changes were worse than predicting none. A melt compensates each charge and these cells don't, and the errors follow the defect's charge, by about 1 eV for each unit.", "definitions": "A level is the Fermi level at which two relaxed charges are equal in energy, whatever barrier lies between them. A vertical level keeps the atoms of its first charge, and has no attraction between electron and hole. Each method's edges are its own highest filled and lowest empty levels of the same cell with nothing added. They can be tail states, and they and the film's own traps can lie on the miscoordinated atoms that a fast quench leaves. U is the level at which a charge gains an electron less that at which it loses one. It is given only at sites where every carrier is on or beside the defect, so its mean needn't be the difference of the mean levels. A carrier counts as spread if under about half of it lies in a sphere of 15 atoms' volume. So small a cell can't hold a shallow, hydrogen-like state. A state with no unpaired electron is spin-restricted. Each method has its own state of each charge, which is the lowest that it found, except that one with a spread carrier has to be 0.7 eV lower to count, and one with a carrier trapped elsewhere 0.5 eV. Charges that weren't tried can be lower, as the film itself can trap further carriers. A bond is any contact within 0.45 Å of the covalent radii's sum that no third atom bridges at over 80°. Formation energies have the Fermi level at the method's own valence edge, and exchange atoms with H₂ molecules. They leave out what the glass itself gained, where undoing the defect shows a gain. An atom's spin or share is that in its Voronoi cell.", "charges_tried": ["+1", "0", "−1"], "site": "8 of 12", "place_angstrom": [5.98, 3.66, 7.68], "the_host_cells_atoms_by_number_of_bonds_in_r2scan": {"Al": {"4": 15, "5": 23, "6": 6}, "O": {"3": 53, "4": 13}}, "structure_before_relaxing_made_from_the_r2scan_host": {"lattice_angstrom": [[10.613, 0.201, -0.081], [0.205, 10.437, 0.081], [-0.082, 0.079, 10.507]], "positions_angstrom": {"Al1": [0.09, 1.56, 0.84], "Al2": [10.36, 4.73, 2.03], "Al3": [6.08, 9.12, 5.41], "Al4": [9.08, 7.19, 0.72], "Al5": [10.92, 10.19, 6.19], "Al6": [1.1, 4.56, 4.69], "Al7": [6.62, 8.23, 0.24], "Al8": [9.06, 8.56, 5.36], "Al9": [1.17, 6.33, 0.69], "Al10": [4.14, 3.89, 6.07], "Al11": [7.08, 5.2, 1.77], "Al12": [8.58, 2.74, 2.85], "Al13": [2.58, 0.48, 10.49], "Al14": [9.51, 4.34, 10.03], "Al15": [2.22, 7.5, 3.26], "Al16": [2.23, 0.08, 2.8], "Al17": [2.49, 2.92, 2.47], "Al18": [5.13, 1.25, 6.06], "Al19": [7.21, 7.86, 8.08], "Al20": [0.53, 5.56, 7.91], "Al21": [8.42, 10.6, 7.16], "Al22": [1.73, 3.21, 9.79], "Al23": [7.7, 0.56, 4.2], "Al24": [4.94, 3.39, 0.65], "Al25": [4.23, 6.46, 1.15], "Al26": [4.42, 6.78, 4.52], "Al27": [8.57, 10.39, 1.24], "Al28": [3.4, 0.84, 7.99], "Al29": [3.11, 9.39, 5.75], "Al30": [7.22, 7.48, 3.51], "Al31": [3.38, 5.25, 9.05], "Al32": [4.31, 8.61, 8.99], "Al33": [5.32, 0.55, 1.58], "Al34": [9.28, 2.84, 5.79], "Al35": [1.35, 7.0, 5.89], "Al36": [0.6, 8.96, 0.97], "Al37": [8.89, 1.88, 8.99], "Al38": [0.77, 8.59, 8.83], "Al39": [8.07, 4.79, 7.88], "Al40": [5.87, 0.5, 9.29], "Al41": [1.98, 2.05, 5.36], "Al42": [5.67, 2.74, 3.42], "Al43": [5.21, 6.2, 7.2], "Al44": [8.29, 5.3, 4.63], "O45": [8.32, 8.74, 7.01], "O46": [2.55, 9.13, 3.89], "O47": [5.61, 7.96, 4.1], "O48": [4.9, 7.86, 0.37], "O49": [7.68, 9.16, 4.2], "O50": [2.32, 1.61, 3.64], "O51": [1.3, 4.11, 2.92], "O52": [4.42, 4.56, 7.69], "O53": [2.65, 3.84, 5.13], "O54": [8.09, 3.51, 9.12], "O55": [4.93, 5.49, 5.53], "O56": [3.56, 0.18, 1.6], "O57": [6.92, 5.65, 3.52], "O58": [7.93, 7.68, 9.81], "O59": [6.89, 6.04, 7.9], "O60": [4.64, 10.19, 5.4], "O61": [0.76, 0.08, 1.77], "O62": [8.58, 7.0, 4.72], "O63": [9.1, 1.82, 7.19], "O64": [3.36, 1.94, 6.51], "O65": [9.35, 4.43, 3.54], "O66": [6.83, 9.94, 0.89], "O67": [7.57, 0.63, 8.7], "O68": [8.4, 4.39, 6.17], "O69": [5.33, 2.82, 5.15], "O70": [6.1, 9.01, 8.99], "O71": [10.71, 7.76, 10.08], "O72": [4.14, 6.87, 8.51], "O73": [3.13, 7.54, 5.64], "O74": [3.75, 6.57, 2.88], "O75": [10.49, 2.8, 9.6], "O76": [10.85, 8.54, 5.49], "O77": [1.85, 2.16, 0.93], "O78": [9.48, 8.92, 1.32], "O79": [8.15, 2.31, 4.53], "O80": [1.4, 6.33, 4.22], "O81": [1.78, 4.55, 8.55], "O82": [2.77, 6.14, 10.64], "O83": [0.5, 5.4, 6.19], "O84": [0.35, 2.83, 5.37], "O85": [1.73, 7.82, 1.67], "O86": [5.88, 7.9, 6.69], "O87": [1.59, 0.27, 5.76], "O88": [7.36, 7.29, 1.71], "O89": [10.36, 6.49, 1.81], "O90": [0.6, 4.6, 0.35], "O91": [8.48, 0.91, 2.59], "O92": [5.16, 1.19, 7.84], "O93": [9.6, 5.42, 8.55], "O94": [9.32, 0.88, 0.03], "O95": [9.36, 10.47, 5.44], "O96": [4.26, 3.12, 2.33], "O97": [1.21, 7.22, 7.77], "O98": [6.96, 3.41, 2.33], "O99": [9.81, 3.02, 1.61], "O100": [6.74, 0.37, 5.86], "O101": [2.28, 1.61, 9.1], "O102": [5.49, 5.13, 0.93], "O103": [5.94, 1.0, 3.18], "O104": [5.6, 1.76, 0.26], "O105": [8.56, 5.19, 0.74], "O106": [3.3, 9.5, 7.62], "O107": [3.5, 3.78, 10.14], "O108": [4.25, 10.33, 9.73], "O109": [1.6, 9.6, 10.1], "O110": [10.49, 9.99, 7.86], "H111": [5.98, 3.66, 7.68]}}, "gap_in_hse06_ev": 5.55, "gap_in_r2scan_ev": 4.45, "levels": [{"charges": "+1/0", "above_valence_edge_in_hse06_ev": 5.38, "below_conduction_edge_in_hse06_ev": 0.17, "above_valence_edge_in_r2scan_ev": 4.31}, {"charges": "0/−1", "above_valence_edge_in_hse06_ev": 2.55, "below_conduction_edge_in_hse06_ev": 3.01, "above_valence_edge_in_r2scan_ev": 1.8}, {"charges": "+1/−1", "above_valence_edge_in_hse06_ev": 3.96, "below_conduction_edge_in_hse06_ev": 1.59, "above_valence_edge_in_r2scan_ev": 3.06}], "vertical_levels": [{"from_charge": "0", "to_charge": "+1", "above_valence_edge_in_hse06_ev": -0.11, "below_conduction_edge_in_hse06_ev": 5.66, "notes_on_hse06": ["Here it lies within the valence band."]}, {"from_charge": "0", "to_charge": "−1", "above_valence_edge_in_hse06_ev": 5.03, "below_conduction_edge_in_hse06_ev": 0.53}, {"from_charge": "−1", "to_charge": "0", "above_valence_edge_in_hse06_ev": 0.69, "below_conduction_edge_in_hse06_ev": 4.86}], "u_by_charge_in_hse06_ev": {"0": -2.83}, "states_in_hse06": [{"charge": "+1", "unpaired_electrons": 0, "carriers": "on or beside the defect", "lowest_of_the_charges_tried_at_fermi_levels": "below 3.96 eV", "formation_energy_in_hse06_ev": -3.09, "formation_energy_in_r2scan_ev": -2.17, "correction_included_in_hse06_ev": 0.27, "bonds_of_the_added_H": "O at 0.97 Å", "unpaired_electrons_tried_in_either_method": [0], "starts": {"HSE06": 1, "r²SCAN": 25}, "largest_force_ev_per_angstrom": 0.017, "relaxed_positions_of_atoms_that_moved_over_0.15_angstrom": {"O52": [4.51, 4.31, 7.73], "O55": [4.81, 5.49, 5.65], "H111": [4.77, 3.55, 8.26]}}, {"charge": "0", "unpaired_electrons": 1, "carriers": "on or beside the defect", "formation_energy_in_hse06_ev": 2.29, "formation_energy_in_r2scan_ev": 2.14, "bonds_of_the_added_H": "none", "atoms_with_most_spin": [{"atom": "H111", "spin": 0.65}, {"atom": "O54", "spin": 0.14, "from_the_added_atom_angstrom": 1.7, "bonds": "Al at 1.81, Al at 1.85, Al at 1.92 Å"}], "unpaired_electrons_tried_in_either_method": [1], "starts": {"HSE06": 2, "r²SCAN": 25}, "largest_force_ev_per_angstrom": 0.018, "relaxed_positions_of_atoms_that_moved_over_0.15_angstrom": {"H111": [6.57, 3.68, 9.88]}}, {"charge": "−1", "unpaired_electrons": 0, "lowest_of_the_charges_tried_at_fermi_levels": "above 3.96 eV", "formation_energy_in_hse06_ev": 4.84, "formation_energy_in_r2scan_ev": 3.95, "correction_included_in_hse06_ev": 0.18, "bonds_of_the_added_H": "Al at 1.58 Å", "unpaired_electrons_tried_in_either_method": [0], "starts": {"HSE06": 1, "r²SCAN": 18}, "largest_force_ev_per_angstrom": 0.013, "relaxed_positions_of_atoms_that_moved_over_0.15_angstrom": {"Al12": [8.53, 2.56, 2.76], "Al24": [5.11, 3.42, 0.44], "Al44": [8.5, 5.32, 4.67], "O51": [1.47, 4.15, 2.82], "O57": [7.18, 5.57, 3.52], "O65": [9.8, 4.66, 3.75], "O96": [4.35, 3.01, 2.22], "O99": [9.89, 3.0, 1.77], "O102": [5.41, 5.24, 1.23], "O104": [5.55, 1.6, 0.22], "H111": [6.12, 3.99, 9.91]}}]}